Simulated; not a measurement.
{"formula": "CaY2GaO", "space_group": "P4/mmm", "property": "orbital make-up of the electronic states", "method": {"name": "r²SCAN, with Löwdin's projections of the states", "program": "our DFT code", "known_error": "In our tests on 61 crystals, our DFT code and VASP agreed within 0.05 eV on a centre and 1 point on a share nine times in ten, but another choice of orbitals often changes a share by 10 to 60% of itself, and typically moves a centre by 0.1 eV, or by 0.3 for an early metal's d and 0.7 for a metal's p."}, "notes": ["Our DFT code projects the states on free atoms' orbitals, made orthogonal by Löwdin's method, and our own script averages over energy, so counts and shares are approximate.", "A shell's centre is the mean energy of the middle 80% of its filled states, over all its element's atoms, and its marks are the means around their 10% and 90% points. Its count includes its share of the bonds, so a formally empty shell has one too.", "What a shell has below the lowest energy that is counted, as in the 2s bands of N, O and F, is left out, so its count can be short.", "Energies are from the Fermi level, and states are counted down to −12 eV, or −17 for Ga 4s. A shell may have gaps between its marks, so its centre is a mean and needn't be a level. Weight in a distant band can pull a mark far out, and the centre too.", "Densities of states are of both spins, and are converged to about 5%, except beside narrow peaks and in dips. Those at the Fermi level are averaged over about 0.1 eV, so beside a steep edge they take in its tail.", "The rest of the states lies in shells that aren't named, such as most elements' outer s, or in no orbital, as between the atoms. Most metals' empty p shells aren't projected on, so their neighbours' counts and shares take in part of that weight.", "The empty d shell of Ca is projected on for the shares, and not for the counts.", "The d shells of Ca and Y are wide enough to take in part of the neighbours' states, so their weight in the filled states and at the Fermi level can be too high."], "values": {"filled_shells": {"Y 4d": {"electrons_per_atom": 2.0, "centre_eV": -2.43, "lower_mark_eV": -6.7, "upper_mark_eV": -0.3}, "Ga 4s": {"electrons_per_atom": 1.3, "centre_eV": -6.41, "lower_mark_eV": -7.1, "upper_mark_eV": -5.4}, "Ga 4p": {"electrons_per_atom": 2.9, "centre_eV": -1.89, "lower_mark_eV": -2.9, "upper_mark_eV": -1.2}, "O 2p": {"electrons_per_atom": 5.0, "centre_eV": -6.5, "lower_mark_eV": -7.3, "upper_mark_eV": -5.9}}, "states_at_the_fermi_level_per_eV_per_atom": 0.37, "mean_states_per_eV_per_atom_in_ranges_from_the_fermi_level": {"−1.5 to 0 eV": 0.42, "−0.3 to 0 eV": 0.32, "0 to 0.3 eV": 0.47, "0 to 1.5 eV": 0.79}, "shares_at_the_fermi_level_percent": {"Y 4d": 78, "Ca 3d": 16, "O 2p": 1, "Ga 4p": 1, "the rest": 4}, "states_at_the_fermi_level_per_eV_per_atom_of_its_element": {"Ca 3d": 0.31, "Y 4d": 0.73, "Ga 4s": 0.001, "Ga 4p": 0.016, "O 2p": 0.02}}, "structure": {"cell": {"a": 4.711, "c": 4.671}, "sites": [["Ca", "1a", 0, 0, 0], ["Y", "2e", 0, 0.5, 0.5], ["Ga", "1c", 0.5, 0.5, 0], ["O", "1b", 0, 0, 0.5]], "relaxed_in": "r²SCAN", "starting_structure": "a calculated one from the Alexandria database"}, "ground_state": {"method": "r²SCAN", "program": "our DFT code", "energy_above_hull_meV_per_atom": 78, "magnetic_order": "none"}, "notes_on_the_results": {"notes": ["Within 1.5 eV of the Fermi level the density of states, per eV and atom and averaged over about 0.1 eV, is highest (1.25) at −1.35 eV. It stays above half of that from −1.58 to −1.18 eV, which reaches beyond those 1.5 eV. Within 1.5 eV of the Fermi level it is lowest (0.072) at −0.85 eV."]}, "run_times": {"this_property": ["Our DFT code, r²SCAN single point with density of states, 2 runs (5 atoms, 8×8×8 k-mesh, 14×14×14 k-mesh for the density of states): 34 to 38 s each on 4 vCPUs (Intel Xeon).", "Of these, the runs added for the analysis of the shells (methods run: r²SCAN) used 2.5 vCPU-minutes.", "Of these, the runs added for the analysis of the Fermi level (methods run: r²SCAN) used 2.3 vCPU-minutes.", "A calculation may also rest on runs that weren't added for it."]}}